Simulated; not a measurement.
{"formula": "YNiC2", "space_group": "Amm2", "property": "sound speeds, the Debye temperature, and rough estimates of the thermal conductivity", "method": {"name": "Christoffel's equation for sound, starting from the crystal as relaxed in PBEsol", "program": "dft", "run_in": "PBEsol", "by_quantity": ["Debye temperature, longitudinal speed of sound, transverse speed of sound: PBEsol, from the elastic constants"], "in_general": "The elastic constants, from strained cells in the ground state's own method, give the speeds and the Debye temperature. Cahill's model gives the conductivity of a glass, and Slack's formula a rough one for the crystal, with no scattering calculated and the anharmonicity guessed from Poisson's ratio. In our test on 51 measured crystals, with r²SCAN's elastic constants, Slack's was typically off by a factor of 2.6, either way. The ground state's own program gives the stresses. Our own scripts fit the elastic constants to them, and apply the published formulas."}, "structure": {"cell": {"a": 3.56, "b": 4.48, "c": 5.927}, "sites": [["Y", "2a", 0, 0, 0], ["Ni", "2b", 0.5, 0, 0.3896], ["C", "4e", 0.5, 0.1532, 0.7005]], "relaxed_in": "PBEsol", "starting_structure": "a calculated one from the Materials Project"}, "values": {"longitudinal_sound_speed_of_a_polycrystal_in_km/s": 7.2, "shear_sound_speed_of_a_polycrystal_in_km/s": 4.19, "Debye_mean_of_the_sound_speeds_in_km/s": 4.61, "highest_sound_speed_in_any_direction_in_km/s": 8.39, "lowest_sound_speed_in_any_direction_in_km/s": 3.82, "acoustic_impedance_of_a_polycrystal_in_MRayl": 43.4, "Debye_temperature_from_the_elastic_constants_in_K": 602, "least_lattice_thermal_conductivity_at_300_K_by_Cahill's_model_in_W/(m_K)": 1.32, "lattice_thermal_conductivity_at_300_K_by_Slack's_formula_in_W/(m_K)": null}, "notes_on_the_results": {"notes": ["Sound, from the elastic constants by the DFT code's PBEsol: in a polycrystal 7.20 km/s lengthwise and 4.19 in shear, from a bulk modulus of 172 GPa, a shear modulus of 106 GPa and a density of 6.03 g/cm³. Its acoustic impedance is 43.4 MRayl.", "The three waves' speeds in km/s are 6.06, 4.02 and 3.82 along a; 8.27, 4.84 and 3.82 along b; 7.58, 4.84 and 4.02 along c. Over all directions they range from 3.82 to 8.39.", "Debye temperature: 602 K, from a mean speed of 4.61 km/s, which is over the single crystal's directions and weights the slowest waves most.", "Cahill's model gives 1.32 W/(m K) at 300 K for the conductivity that its lattice would have as a glass, which is roughly the least that it could have.", "In PBEsol it is a metal, whose electrons carry and scatter heat, so Slack's estimate is left out."]}, "run_times": {"this_calculation": ["PBEsol relaxation in a fixed cell for the elastic constants, 6 runs (4 atoms, 8,400 k-points): from 53 s (5 steps) to 2.3 min (6 steps) on 16 vCPUs, summing to 9.7 min."]}}